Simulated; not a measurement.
{"formula": "Zr5AgSb3", "space_group": "P6_3/mcm", "property": "orbital make-up of the electronic states", "method": {"name": "r²SCAN, with Löwdin's projections of the states", "program": "our DFT code", "known_error": "In our tests on 61 crystals, our DFT code and VASP agreed within 0.05 eV on a centre and 1 point on a share nine times in ten, but another choice of orbitals often changes a share by 10 to 60% of itself, and typically moves a centre by 0.1 eV, or by 0.3 for an early metal's d and 0.7 for a metal's p."}, "notes": ["Our DFT code projects the states on free atoms' orbitals, made orthogonal by Löwdin's method, and our own script averages over energy, so counts and shares are approximate.", "A shell's centre is the mean energy of the middle 80% of its filled states, over all its element's atoms, and its marks are the means around their 10% and 90% points. Its count includes its share of the bonds, so a formally empty shell has one too.", "Energies are from the Fermi level, and states are counted down to −12 eV, or −17 for Zr 4d, Sb 5s and Sb 5p. A shell may have gaps between its marks, so its centre is a mean and needn't be a level. Weight in a distant band can pull a mark far out, and the centre too.", "Densities of states are of both spins, and are converged to about 5%, except beside narrow peaks and in dips. Those at the Fermi level are averaged over about 0.1 eV, so beside a steep edge they take in its tail.", "The rest of the states lies in shells that aren't named, such as most elements' outer s, or in no orbital, as between the atoms. Most metals' empty p shells aren't projected on, so their neighbours' counts and shares take in part of that weight.", "These states are calculated without spin–orbit coupling, which would split Sb 5p."], "structure": {"cell": {"a": 8.707, "c": 5.882}, "sites": [["Zr", "4d", "1/3", "2/3", 0], ["Zr", "6g", 0.2789, 0, 0.25], ["Ag", "2b", 0, 0, 0], ["Sb", "6g", 0.6201, 0, 0.25]], "relaxed_in": "r²SCAN", "starting_structure": "a calculated one from the Materials Project"}, "values": {"filled_shells": {"Zr 4d": {"electrons_per_atom": 3.3, "centre_eV": -2.03, "lower_mark_eV": -5.9, "upper_mark_eV": -0.3}, "Ag 4d": {"electrons_per_atom": 9.7, "centre_eV": -5.57, "lower_mark_eV": -6.2, "upper_mark_eV": -4.3}, "Sb 5s": {"electrons_per_atom": 1.5, "centre_eV": -10.34, "lower_mark_eV": -11.1, "upper_mark_eV": -8.1}, "Sb 5p": {"electrons_per_atom": 3.6, "centre_eV": -3.7, "lower_mark_eV": -5.5, "upper_mark_eV": -2.1}}, "states_at_the_fermi_level_per_eV_per_atom": 0.49, "mean_states_per_eV_per_atom_in_ranges_from_the_fermi_level": {"−1.5 to 0 eV": 0.71, "−0.3 to 0 eV": 0.65, "0 to 0.3 eV": 0.49, "0 to 1.5 eV": 0.59}, "shares_at_the_fermi_level_percent": {"Zr 4d": 82, "Sb 5p": 6, "Ag 4d": 2, "Sb 5s": 1, "the rest": 10}, "states_at_the_fermi_level_per_eV_per_atom_of_its_element": {"Zr 4d": 0.73, "Ag 4d": 0.075, "Sb 5s": 0.009, "Sb 5p": 0.084}}, "ground_state": {"method": "r²SCAN", "program": "our DFT code", "energy_above_hull_meV_per_atom": 0, "magnetic_order": "none"}, "notes_on_the_results": {"notes": ["Within 1.5 eV of the Fermi level the density of states, per eV and atom and averaged over about 0.1 eV, is highest (1.14) at the upper end of that range. Within 1.5 eV of the Fermi level it is lowest (0.48) at +0.15 eV."]}, "run_times": {"this_property": ["Our DFT code, r²SCAN single point with density of states (18 atoms, 150 k-points, 891-point k-mesh for the density of states): 36 s on 16 vCPUs (AMD EPYC)."]}}